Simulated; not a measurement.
{"formula": "CsMnBr3", "space_group": "P6_3/mmc", "property": "relaxed structure and ground state", "method": {"name": "BEEF-vdW", "program": "VASP 6.6.1", "in_general": "The crystal is relaxed with density functional theory in VASP, a plane-wave PAW code, using BEEF-vdW, a nonlocal van der Waals functional that was trained on molecules, solids and surfaces, with spin. DFT starts from a learned potential's guess (PET-MAD or PET-OMat) where that lies near the starting structure, and from the starting structure too where the guess goes far. A few collinear magnetic orders are tried wherever a moment survives, and the relaxation keeps the starting symmetry unless such an order lowers it. All this is at 0 K, for perfectly ordered crystals, without zero-point energy, spin–orbit coupling or a Hubbard U. VASP gives the energies, forces and stresses, and our own optimiser moves the atoms and the cell, with the stress corrected for the finite cutoff."}, "caution": "Some of these results are doubtful; see the notes after them.", "structure": {"cell": {"a": 7.925, "c": 6.619}, "sites": [["Cs", "2c", "1/3", "2/3", 0.25], ["Mn", "2a", 0, 0, 0], ["Br", "6h", 0.8419, 0.6838, 0.25]], "relaxed_in": "BEEF-vdW", "starting_structure": "a measured one from the Crystallography Open Database", "before_relaxation": {"space_group": "P6_3/mmc", "cell": {"a": 7.618, "c": 6.519}, "sites": [["Cs", "2c", "1/3", "2/3", 0.25], ["Mn", "2a", 0, 0, 0], ["Br", "6h", 0.847, 0.694, 0.25]]}}, "values": {"volume_Å3_per_atom": 36.0, "density_g_per_cm3": 3.94, "formation_energy_eV_per_atom": -1.383, "band_gap_eV": 2.48, "least_direct_gap_eV": 2.51, "magnetic_order": "antiferromagnetic", "net_spin_moment_μB_per_formula_unit": 0.0, "largest_atomic_spin_moment_μB": 4.46}, "measured": ["Measured at an unlisted temperature: a = 7.618 Å and c = 6.519 Å (Seifert and Dau, Zeitschrift für anorganische und allgemeine Chemie 391, 302, 1972; COD 1532232). The relaxed volume is 9.9% larger. In the measured cell, the relaxed fractional coordinates put every atom within 0.07 Å of its measured place."], "notes_on_the_results": {"notes": ["Relaxed CsMnBr₃: space group P6_3/mmc, 10 atoms in the primitive cell, 36.00 Å³ per atom, 3.94 g/cm³", "Neighbours: Cs has 12 Br (6 at 3.96 and 6 at 4.09 Å) [CsBr₁₂ anticuboctahedron]. Mn has 6 Br at 2.73 Å [MnBr₆ octahedron]. Br has 2 Mn at 2.73 Å (75° apart) and 4 Cs (2 at 3.96 and 2 at 4.09 Å). The shortest Mn–Mn distance is 3.31 Å.", "Formation energy: −1.383 eV per atom, from bcc Cs (space group Im-3m), α-Mn (space group I-43m, taken as ferrimagnetic, unlike the real metal) and solid Br₂ (space group Cmce).", "Magnetism: antiferromagnetic, with no net moment. Spins are opposed in all of the Mn–Mn pairs at 3.31 Å. The spins form alternating (001) layers, 3.3 Å apart. The moments within atomic spheres, whose radii are about 0.4 of each atom's shortest bond and so grow with it, are Mn ±4.46 μB.", "This is the lowest state found from six collinear starts. On the structure relaxed from parallel spins, rougher runs with fewer k-points give the states these energies in meV per Mn, by the share of Mn–Mn pairs that are opposed: all at 3.34 Å and 2/3 at 7.92 Å, −33; this order (all at 3.34 Å and none at 7.92 Å), −33; half at 3.34 Å and 2/3 at 7.92 Å, −18.3; half at 3.34 Å and none at 7.92 Å, −17.5; parallel, 0. With each relaxed and with the full k-points, this state lies 34 meV per Mn below parallel spins. The order that is lowest in the list has no final run to set against this one, so the pattern of the opposed spins is in doubt. The list leaves out further states, from −1.3 up.", "Band gap (BEEF-vdW): 2.48 eV, indirect, from a point near k = (0.17, 0, 0.19) to A. The least direct gap is 2.51 eV, at A. Here k is in the reciprocal axes of the conventional cell."], "on_the_method": {"caveats": ["The order that is lowest in the list has no final run to set against this one, so the pattern of the opposed spins is in doubt."]}}, "run_times": {"this_calculation": ["VASP, BEEF-vdW single point, 6 runs (10 atoms, spin-polarised, light settings): from 38 s (3×3×3 k-mesh) to 90 s (36 k-points) on 16 vCPUs, summing to 6.5 min.", "VASP, BEEF-vdW single point, 4 runs (20 atoms, spin-polarised, light settings): from 90 s (18 k-points) to 5.1 min (32 k-points) on 32 vCPUs, summing to 12 min.", "The learned potential PET-OMat, finite-difference Hessian to precondition DFT's relaxation, 4 runs (10 atoms): 9 to 10 s each on 4 vCPUs (Intel Xeon), summing to 37 s.", "VASP, BEEF-vdW relaxation, 4 runs (10 atoms, spin-polarised): from 3.5 min to 6.2 min (both of those: 3×3×3 k-mesh, 4 steps) on 16 vCPUs, summing to 20 min.", "VASP, BEEF-vdW single point with band energies (10 atoms, 80 k-points, bands at 95 k-points, spin-polarised): 5.7 min on 16 vCPUs (Intel Xeon).", "Together these used 15 vCPU-hours."]}}